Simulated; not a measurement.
{"formula": "SrMnO(BO3)", "space_group": "Pnma", "property": "band gap", "method": {"name": "HSE06, without phonons or spin–orbit coupling", "program": "dft", "known_error": "In our tests on 44 magnetic insulators of 3d metals, HSE06 missed the measured gap, mostly an edge of absorption, by 0.7 eV on average, and was usually too wide."}, "notes": ["The least direct gap is taken within one spin.", "Excitations within a partly filled d shell can absorb light far below this gap.", "Coordinates of k are in the reciprocal axes of the conventional cell.", "The remaining notes are on the crystal's structure and ground state.", "r²SCAN+U can choose the wrong magnetic order, or give one to a crystal that really has none."], "caution": "The crystal's structure or ground state is in some doubt; see the notes after the results.", "structure": {"cell": {"a": 6.152, "b": 5.986, "c": 8.987}, "sites": [["Sr", "4c", 0.0143, 0.25, 0.3521], ["Mn", "4a", 0, 0, 0], ["B", "4c", 0.1936, 0.25, 0.7427], ["O", "4c", 0.1259, 0.25, 0.0889], ["O", "4c", 0.2323, 0.25, 0.5915], ["O", "8d", 0.1725, 0.0478, 0.8168]], "relaxed_in": "r²SCAN+U (U = 1.7 eV on Mn)", "starting_structure": "a calculated one from the Open Quantum Materials Database"}, "values": {"band_gap_eV": 3.55, "gap_type": "indirect, but nearly direct", "valence_top_at": "Γ", "conduction_bottom_at": "zone-boundary point k = (0, 0.5, 0.5)", "least_direct_gap_eV": 3.57, "least_direct_gap_at": "Γ", "sizes_of_the_largest_moments_within_atomic_spheres_μB": {"Mn": 3.28}}, "ground_state": {"method": "r²SCAN+U", "program": "dft", "energy_above_hull_meV_per_atom": 0, "band_gap_eV": 2.06, "magnetic_order": "ferromagnetic", "kind_of_order_is_decided_in_this_method": false}, "notes_on_the_results": {"notes": ["Both edges belong to the majority spin.", "The remaining notes are on the crystal's structure and ground state.", "The magnetic order is undecided, since the lowest states are too close to rank with confidence.", "The gap depends on the order: in r²SCAN+U and on the same k-points, another state, with opposed spins and no net moment, has a gap that is 0.18 eV wider."]}, "run_times": {"this_property": ["HSE06 single point with band energies (28 atoms, 24 k-points, bands at 5 k-points, spin-polarised): 93 s on 16 vCPUs (AMD EPYC)."]}}